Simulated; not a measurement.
{"formula": "Sn3IrS8", "space_group": "C2/m", "property": "Bader charges", "method": {"name": "r²SCAN+rVV10, with Bader's analysis of the density", "program": "our DFT code", "known_error": "In our tests on over 100 crystals, our DFT code's and VASP's mean charges of an element differed by 0.01 e in the median, and by about 0.3 e at most, in perchlorates, where our DFT code's match a calculation with all the electrons."}, "notes": ["Sites are numbered by element in the order of the structure's list, and are given only where an element's atoms differ by 0.05 e or more.", "A Bader charge is not an oxidation state: in a salt it's usually smaller, and in an alloy it also counts how the atoms share the space.", "Our own script averages the atoms' charges, and gives any maximum of the density on a bond between two like atoms of a non-metal or metalloid to those atoms.", "Electrons between the atoms, as in an electride, count as an atom's unless the density has a maximum there.", "The values leave out spin–orbit coupling."], "structure": {"cell": {"a": 12.724, "b": 7.318, "c": 8.293, "beta": 139.12}, "sites": [["Sn", "2a", 0, 0, 0], ["Sn", "4e", 0.25, 0.25, 0], ["Ir", "2b", 0, 0.5, 0], ["S", "4i", 0.0303, 0, 0.7262], ["S", "4i", 0.4664, 0, 0.2475], ["S", "8j", 0.1986, 0.2678, 0.2448]], "relaxed_in": "r²SCAN+rVV10", "starting_structure": "a calculated one, made by putting other elements into a structure from the Materials Project or the Crystallography Open Database and relaxing it with the learned potential PET-OMat"}, "values": {"mean_charges_e": {"Sn": 1.61, "Ir": 0.68, "S": -0.69}, "charges_of_unlike_sites_e": {"S1": -0.8, "S2": -0.68, "S3": -0.64}, "mean_basin_volumes_Å3": {"Sn": 15.0, "Ir": 15.4, "S": 24.1}}, "ground_state": {"method": "r²SCAN+rVV10", "program": "our DFT code", "energy_above_hull_meV_per_atom": 35, "magnetic_order": "none"}, "notes_on_the_results": {"notes": ["The remaining notes are on the crystal's structure and ground state.", "The ground state's Fermi level lies about 0.3 eV below a gap of about 1.7 eV, with 1 hole between them for every 12 atoms."]}, "run_times": {"this_property": ["Our DFT code, r²SCAN+rVV10 single point with Bader charges (12 atoms, 336 k-points): 17 s on 16 vCPUs (AMD EPYC)."]}}